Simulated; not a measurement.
{"material": "amorphous Si₉₀Zn₁₀ oxide", "family": "silicate glasses and oxynitrides", "design": {"base": "Si", "second": "Zn", "second_percent": 10, "third": null, "third_percent": 0, "fourth": null, "fourth_percent": 0, "nitrogen": 0}, "nominal_atomic_percent": {"O": 65.52, "Si": 31.03, "Zn": 3.45}, "method": "The learned potential PET-MAD-S 1.6 cooled 6 melts of about 100 atoms (starting temperature 4000 to 4500 K) at 88 to 98 K/ps, with its pressure corrected to DFT's, to 45% of their starting temperature, and then to 300 K in a few ps. r²SCAN+rVV10 then relaxed each glass's atoms and volume at 0 K. Springs kept the hot anions from pairing. So fast a quench leaves more disorder than a real glass has, and the composition may really crystallise or unmix. VASP then calculated the cells in r²SCAN+rVV10 at one k-point, without spin. A cell counts as relaxed if no force is over 0.15 eV/Å. A learned potential proposes how the ions follow a strain or a field, and directions in which it slides are pinned. That can leave one cell's modulus a fifth too high. The moduli are Voigt's averages, an upper bound. Neighbours are counted within 1.32 times the cation's usual distance to its three nearest anions, and their means are over the cations. The mean bond length averages each kind of bond's median. The formation energy is from the elements' crystals and molecules, whose runs had their own cutoff and k-meshes, with no correction. The electrons' responses are plain r²SCAN's. The spectrum is of independent electrons on a finer mesh, with the empty bands raised by HSE06's shift. Tauc's line is fitted where α is 30,000 to 200,000 per cm, and no gap is given where it ends well below the cells' lowest transitions. The index is at 633 nm, from ε∞ in a finite field, with that spectrum's dispersion.", "check_against_measurements": {"summary": "Against measurements on dense films and bulk glasses of oxides and oxynitrides, this method's mean error, and its root-mean-square error in a change, were: density 1% low and 5% (45 cases); Young's modulus 18% low and 21% (29 cases); index 1% high and 3% (34 cases); dielectric constant κ 3% low and 37% (76 cases); Tauc gap 13% low and 23% (31 cases, and 1 with no value). Over amorphous materials of all sorts, they were 1% high and 2% for 50 bond lengths, and 1% high and 13% for 53 coordination numbers. No formation energy or thermal conductivity was compared.", "properties": {"density": {"bar": "met", "least_change_taken_as_resolved": "12%"}, "Young's modulus": {"bar": "missed, with an error in a change of 21% (23% among films), against a bar of 11% and 64% for predicting no change", "least_change_taken_as_resolved": "26%"}, "refractive index": {"bar": "missed, with an error in a change of 4.1% among films, against a bar of 3.5% and 19% for predicting no change", "least_change_taken_as_resolved": "7%"}, "dielectric constant κ": {"bar": "missed, with an error in a change of 37% (45% among films), against a bar of 15% and 90% for predicting no change", "least_change_taken_as_resolved": "57%"}, "Tauc gap": {"bar": "missed, with an error in a change of 23%, against a bar of 9% and 39% for predicting no change", "least_change_taken_as_resolved": "26%"}, "mean bond length": {"bar": "missed, with an error in a change of 2.7% among films, against a bar of 2% and 22% for predicting no change", "least_change_taken_as_resolved": "4%"}, "mean coordination number": {"bar": "missed, with an error in a change of 13% (15% among films), against a bar of 10% and 69% for predicting no change", "least_change_taken_as_resolved": "17%"}}}, "density_g_per_cm3": {"mean": 2.373, "standard_error": 0.044, "cells": 6}, "youngs_modulus_gpa": {"mean": 55.793, "standard_error": 1.853, "cells": 6}, "refractive_index": {"mean": 1.488, "standard_error": 0.01, "cells": 4}, "static_dielectric_constant": {"mean": 4.315, "standard_error": 0.157, "cells": 4}, "tauc_gap_ev": {"mean": 5.946, "standard_error": 0.158, "cells": 4}, "mean_coordination": {"mean": 3.932, "standard_error": 0.012, "cells": 6}, "mean_bond_length_angstrom": {"mean": 1.645, "standard_error": 0.004, "cells": 6}, "formation_energy_ev_per_atom": {"mean": -2.859, "standard_error": 0.014, "cells": 6}, "reuss_lower_bound_on_youngs_modulus_gpa": 45.824, "neighbours": {"O": {"Si": {"number": 1.893, "median_distance_angstrom": 1.62}, "Zn": {"number": 0.178, "median_distance_angstrom": 1.915}}, "Si": {"O": {"number": 4.0, "median_distance_angstrom": 1.62}}, "Zn": {"O": {"number": 3.333, "median_distance_angstrom": 1.915}}}, "spectrum": {"note": "Near and below the gap it includes the defect states that so fast a quench leaves.", "photon_energy_ev": [4.9, 5.4, 5.9, 6.4, 6.9, 7.4, 7.9, 8.4, 8.9], "epsilon_2": [0.0, 0.001, 0.036, 0.048, 0.106, 0.155, 0.226, 0.309, 0.374]}, "notes_on_the_results": {"remarks": ["HSE06's highest filled and lowest empty levels at Γ, which may be a defect's, lie 5.93, 4.75, 5.91, 5.67 eV apart in the cells. It puts the six levels on each side of the gap 1.26 eV further apart, on average, than r²SCAN does.", "Tauc's line is fitted to the cells' mean r²SCAN spectrum of independent electrons, raised by that much, where α is 30,000 to 200,000 cm⁻¹. α first reaches 10,000 cm⁻¹ at 6.45 eV and 100,000 cm⁻¹ at 8.95 eV.", "The cells' own indices are 1.491, 1.493, 1.460, 1.507, and those cells' mean density is 2.403 g/cm³."]}, "run_times": ["melt and quench on the learned potential PET-MAD-S 1.6 (with VASP's single points, to correct its pressure), 6 runs (99 to 101 atoms): 4,274 to 6,325 s each on 4 vCPUs (AMD EPYC, Intel Xeon).", "r²SCAN+rVV10 relaxation in VASP, 6 runs (99 to 101 atoms): 655 to 2,106 s each on 16 vCPUs (AMD EPYC, Intel Xeon).", "r²SCAN response to a field in VASP, 4 runs (99 to 101 atoms): 728 to 2,716 s each on 16 vCPUs (AMD EPYC, Intel Xeon).", "r²SCAN response to a field in VASP (again, by damped steps, as the Born charges had missed their sum rule), 2 runs (99 to 101 atoms): 2,381 to 3,286 s each on 16 vCPUs (AMD EPYC).", "r²SCAN+rVV10 force constants in VASP, 4 runs (99 to 101 atoms): 1,135 to 1,868 s each on 16 vCPUs (AMD EPYC).", "r²SCAN+rVV10 elastic constants in VASP, 6 runs (99 to 101 atoms): 1,935 to 3,060 s each on 16 vCPUs (AMD EPYC).", "HSE06 levels in VASP, 4 runs (99 to 101 atoms): 161 to 224 s each on 16 vCPUs (AMD EPYC, Intel Xeon).", "r²SCAN optical spectrum in VASP, 4 runs (99 to 101 atoms): 376 to 1,190 s each on 16 vCPUs (AMD EPYC, Intel Xeon)."]}